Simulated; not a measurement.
{"material": "Ir(111) on Si-ended RuSi(111) (caesium chloride structure)", "family": "metal films on ceramics with which they would react", "design": {"metal": "Ir(111)", "substrate": "RuSi(111):Si"}, "interface": "Ir(111) on Si-ended RuSi(111) (caesium chloride structure)", "metal_structure": "fcc", "model": "A clean film on a clean face, at 0 K. It is strained to a common cell with at least six of its atoms to a layer, and never to a smaller one or a multiple of that, even where the two lattices match, so it usually meets the face at many different sites. The work of adhesion is the work to part them, or twice the metal's surface energy if that is less. The contact angle follows from it by the Young–Dupré equation.", "method": "r²SCAN+rVV10 with PAW at 450 eV, in the DFT code. The learned potential PET-MAD searched for the face's reconstruction and the film's placing, and DFT relaxed the lowest that it found, with the ceramic's lower half held and the film's outer layers rigid. There is no dipole correction. Each material's crystal and surface energy, and an insulator's band edges, were calculated once beforehand, and aren't among this design's timed runs.", "check_against_measurements": {"summary": "This method failed its check. On 45 pairs that would react, changes in the work of adhesion were 1.3 J/m² from those of liquid drops, mostly read at second hand, where 0.45 was allowed and predicting none gives 0.94. Under half of the large changes had the right sign. The drops' works were divided by 0.78, for temperature. A real drop lies on the products of its reaction, while this film lies on the unreacted crystal. The angle was not scored, and the height and any barrier are unchecked.", "properties": {}}, "warnings": ["This face's ending names its highest atoms, or an ionic crystal's highest cation, which needn't make up its whole outer plane."], "work_of_adhesion_J_per_m2": 4.23, "work_to_part_J_per_m2": 4.23, "work_to_part_before_sides_relax_J_per_m2": 4.94, "work_to_part_by_PET_MAD_J_per_m2": 3.58, "given_back_as_sides_relax_J_per_m2": {"film": 0.13, "ceramic": 0.57}, "contact_angle_degrees": 63, "metal_surface_energy_J_per_m2": 2.91, "ceramic_surface_energy_mean_of_both_faces_J_per_m2": 2.55, "first_layer_above_highest_ceramic_atom_angstrom": 1.85, "first_layer_to_nearest_ceramic_atom": {"Ir–Ru": {"least_angstrom": 2.88, "mean_angstrom": 2.9, "film_atoms": 7, "film_atoms_near_the_least": 7, "near_means_within_angstrom": 0.35}, "Ir–Si": {"least_angstrom": 2.27, "mean_angstrom": 2.39, "film_atoms": 7, "film_atoms_near_the_least": 6, "near_means_within_angstrom": 0.35}}, "in_the_top_angstrom_of_a_cell_of_the_bare_face": "1 Si and 1 Ru", "area_angstrom2": 43.9, "film_principal_strains": [-0.007, -0.007], "angle_as_laid_between_film_shortest_in_plane_bond_and_face_shortest_repeat_degrees": 10.9, "k_mesh": [4, 4, 1], "crystals": ["RuSi is indexed in Pm-3m, with a = 2.908 Å, as DFT relaxed it. It started from the Materials Project's entry mp-381, which PET-MAD relaxed first."], "structure_relaxed_by_PET_MAD": {"cell_angstrom": [[6.169, 3.562, 0.0], [-6.169, 3.562, 0.0], [0.0, 0.0, 26.836]], "elements": ["Ru", "Ru", "Ru", "Si", "Si", "Si", "Ru", "Ru", "Ru", "Si", "Si", "Si", "Ru", "Ru", "Ru", "Si", "Si", "Si", "Ru", "Ru", "Ru", "Si", "Si", "Si", "Ru", "Ru", "Ru", "Si", "Si", "Si", "Ir", "Ir", "Ir", "Ir", "Ir", "Ir", "Ir", "Ir", "Ir", "Ir", "Ir", "Ir", "Ir", "Ir", "Ir", "Ir", "Ir", "Ir", "Ir", "Ir", "Ir", "Ir", "Ir", "Ir", "Ir", "Ir", "Ir", "Ir"], "positions_angstrom": [[-4.113, 2.374, 5.5], [4.113, 2.374, 5.5], [-0.0, 2.374, 5.5], [-2.056, 3.562, 6.13], [6.169, 3.562, 6.13], [2.056, 3.562, 6.13], [-0.0, 4.749, 7.111], [2.056, 1.187, 7.111], [-2.056, 1.187, 7.111], [2.056, 5.936, 7.823], [-2.056, 5.936, 7.823], [-0.0, 2.374, 7.823], [-2.056, 3.562, 8.686], [0.0, 0.0, 8.686], [2.056, 3.562, 8.686], [-0.001, 4.749, 9.4], [2.055, 1.187, 9.549], [-2.057, 1.187, 9.529], [-4.04, 2.414, 10.366], [4.039, 2.417, 10.366], [-0.003, 2.289, 10.366], [-2.138, 3.591, 11.249], [0.065, 0.051, 11.249], [2.067, 3.476, 11.249], [-0.003, 4.745, 11.715], [2.055, 1.184, 12.186], [-2.059, 1.185, 12.166], [-4.275, 2.037, 12.801], [4.473, 2.399, 12.799], [-0.208, 2.676, 12.803], [4.395, 6.244, 14.654], [2.669, 4.236, 14.654], [7.092, 5.72, 14.706], [1.775, 6.834, 14.705], [6.168, 8.303, 14.543], [-0.897, 7.306, 14.652], [3.469, 8.795, 14.704], [5.876, 6.782, 16.895], [4.111, 4.741, 16.949], [8.517, 6.282, 16.955], [3.242, 7.278, 16.955], [1.46, 5.25, 16.895], [0.573, 7.786, 16.955], [4.995, 9.314, 16.895], [7.34, 7.286, 19.122], [5.578, 5.251, 19.122], [3.815, 3.215, 19.122], [4.696, 7.795, 19.122], [2.934, 5.759, 19.122], [2.053, 8.304, 19.122], [0.29, 6.268, 19.122], [4.403, 6.268, 21.336], [2.64, 4.233, 21.336], [7.047, 5.759, 21.336], [1.759, 6.777, 21.336], [6.165, 8.303, 21.336], [-0.885, 7.286, 21.336], [3.521, 8.812, 21.336]]}, "structure_relaxed_by_DFT": {"cell_angstrom": [[6.169, 3.562, 0.0], [-6.169, 3.562, 0.0], [0.0, 0.0, 26.836]], "elements": ["Ru", "Ru", "Ru", "Si", "Si", "Si", "Ru", "Ru", "Ru", "Si", "Si", "Si", "Ru", "Ru", "Ru", "Si", "Si", "Si", "Ru", "Ru", "Ru", "Si", "Si", "Si", "Ru", "Ru", "Ru", "Si", "Si", "Si", "Ir", "Ir", "Ir", "Ir", "Ir", "Ir", "Ir", "Ir", "Ir", "Ir", "Ir", "Ir", "Ir", "Ir", "Ir", "Ir", "Ir", "Ir", "Ir", "Ir", "Ir", "Ir", "Ir", "Ir", "Ir", "Ir", "Ir", "Ir"], "positions_angstrom": [[-4.113, 2.374, 5.5], [4.113, 2.374, 5.5], [-0.0, 2.374, 5.5], [-2.056, 3.562, 6.13], [6.169, 3.562, 6.13], [2.056, 3.562, 6.13], [-0.0, 4.749, 7.111], [2.056, 1.187, 7.111], [-2.056, 1.187, 7.111], [2.056, 5.936, 7.823], [-2.056, 5.936, 7.823], [0.0, 2.374, 7.823], [-2.056, 3.562, 8.686], [0.0, 0.0, 8.686], [2.056, 3.562, 8.686], [-0.0, 4.748, 9.356], [2.056, 1.187, 9.523], [-2.056, 1.187, 9.52], [-4.024, 2.428, 10.375], [4.021, 2.424, 10.376], [0.002, 2.27, 10.376], [-2.136, 3.604, 11.212], [0.076, 0.046, 11.211], [2.058, 3.47, 11.213], [0.0, 4.749, 11.64], [2.055, 1.186, 12.198], [-2.056, 1.186, 12.153], [-4.282, 2.008, 12.781], [4.513, 2.409, 12.781], [-0.232, 2.705, 12.782], [4.384, 6.251, 14.63], [2.674, 4.229, 14.631], [7.095, 5.725, 14.663], [1.772, 6.838, 14.664], [6.169, 8.307, 14.533], [-0.89, 7.321, 14.63], [3.47, 8.795, 14.662], [5.874, 6.787, 16.853], [4.112, 4.744, 16.89], [8.517, 6.29, 16.891], [3.249, 7.28, 16.893], [1.462, 5.248, 16.853], [0.57, 7.787, 16.892], [5.002, 9.321, 16.852], [7.342, 7.287, 19.071], [5.58, 5.252, 19.071], [3.817, 3.216, 19.071], [4.699, 7.796, 19.071], [2.936, 5.76, 19.071], [2.055, 8.305, 19.071], [0.292, 6.269, 19.071], [4.405, 6.269, 21.285], [2.642, 4.234, 21.285], [7.049, 5.76, 21.285], [1.761, 6.778, 21.285], [6.167, 8.304, 21.285], [-0.883, 7.287, 21.285], [3.524, 8.813, 21.285]]}, "notes_on_the_results": {"warnings": ["By PET-MAD's energies of known phases, these two would react, by 0.06 eV an atom. This is their contact before any new phase has grown."]}, "run_times": ["search of a film's placings with PET-MAD (58 atoms): 63 s on 16 vCPUs (AMD EPYC).", "r²SCAN+rVV10 relaxation of a slab, 5 runs (28 to 58 atoms): 51 to 321 s each on 16 vCPUs (Intel Xeon)."]}